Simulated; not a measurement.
{"formula": "ZnSbO2Cl", "space_group": "P2_1/m", "property": "spin–orbit splittings at the band edges", "method": {"name": "r²SCAN with spin–orbit coupling", "program": "dft", "known_error": "In our tests on 11 semiconductors with no atom heavier than tellurium, r²SCAN's split-off energies were typically 5% under the measured ones (in Carrier and Wei, arXiv:cond-mat/0403409), while its gaps are usually too narrow, and its spin splittings have had only one test against measurement (Sakano et al., arXiv:1205.3005)."}, "notes": ["The bands, and so the gap, were made self-consistent with spin–orbit coupling, with no atom moved.", "The crystal has an inversion, which with time reversal keeps every level twofold, so no band's spins are split.", "Coordinates of k are in the reciprocal axes of the conventional cell.", "The remaining notes are on the crystal's structure and ground state.", "The gap in r²SCAN+rVV10 is typically 20 to 30% too narrow, by our tests."], "values": {"r²SCAN_gap_without_the_coupling_eV": 3.19, "r²SCAN_gap_with_the_coupling_eV": 3.17, "valence_top_at": "zone-boundary point k = (0.5, 0, 0.5)", "conduction_bottom_at": "Γ", "valence_spin_splitting_meV": 0, "valence_spin_splitting_coefficient_α_eV_Å": 0, "conduction_spin_splitting_meV": 0, "conduction_spin_splitting_coefficient_α_eV_Å": 0}, "structure": {"cell": {"a": 5.726, "b": 3.95, "c": 7.18, "beta": 83.29}, "sites": [["Zn", "2e", 0.1276, 0.25, 0.1093], ["Sb", "2e", 0.2001, 0.25, 0.6034], ["O", "2e", 0.0052, 0.25, 0.8564], ["O", "2e", 0.9536, 0.25, 0.4031], ["Cl", "2e", 0.5005, 0.25, 0.182]], "relaxed_in": "r²SCAN+rVV10", "starting_structure": "a calculated one, made by putting other elements into a structure from the Materials Project or the Crystallography Open Database and relaxing it with the learned potential PET-OMat"}, "ground_state": {"method": "r²SCAN+rVV10", "program": "dft", "energy_above_hull_meV_per_atom": 14, "magnetic_order": "none"}, "notes_on_the_results": {"notes": ["Without the coupling, neither edge is a threefold level that lies clear of the other bands, so no split-off energy is given."]}, "run_times": {"this_property": ["r²SCAN single point, 2 runs (10 atoms): 5 s (60 k-points) and 8 s (240 k-points) on 4 vCPUs (AMD EPYC).", "r²SCAN single point with band energies, 3 runs (10 atoms, 60 k-points): from 5 s (bands at 10 k-points) to 9 s (bands at 125 k-points) on 4 vCPUs (AMD EPYC), summing to 20 s.", "r²SCAN+SOC single point with band energies (10 atoms, 60 k-points, with a search for the band edges over many further k-points): 6 s on 16 vCPUs (Intel Xeon).", "Together these used 3.8 vCPU-minutes."]}}